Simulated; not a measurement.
{"material": "amorphous SiO₂/largely crystalline HfO₂ with an oxide layer of Po, at 10.9×10¹⁴ cations/cm²", "family": "thinner and thicker dipole layers between amorphous silica and largely crystalline hafnia", "design": {"dopant": "Po", "codopant": null, "share": 50, "cations": 12}, "added_cations_1e14_per_cm2": {"Po": 10.88}, "method": "Learned potentials made this structure. NEP89 quenched the two films, and PET-MAD relaxed them, and then, with every mass set to 25 u, melted the middle of the stack at 5000 K, held it at 3200 K for 4.5 ps, cooled it to 1400 K in 9 ps and then to 100 K, and relaxed it. r²SCAN at 500 eV (PAW, Γ point, dipole correction) then relaxed it for up to 12 steps, towards 0.12 eV/Å. Atoms tagged 0 stayed where the potentials put them, and those tagged 2 moved as one body. The undoped stacks' and crystalline oxides' values were calculated beforehand in the DFT code, with the same PAW files. A threshold shift is the vacuum step of a blank, which is the same stack with a layer of HfO₂, less this stack's. The blank's layer has as many cations as this one. What HSE06 adds to the blank is taken from a blank with eight. No cell was tested for whether bonds still join the silica to the hafnia.", "check_against_measurements": "At this dose the method failed its check. With La, Al and Y, mean shifts from the blank were 0.37 V off, where predicting no shift gives 0.29, though the three came out in the measured order. From the stack with no layer, which wasn't the check's zero, they were 0.20 V off. The measured values were interpolated or scaled from other doses, and the other elements and quantities are unchecked at this one. No measured shift was compared for Po.", "limits": "There is no silicon channel, gate metal or fixed charge, and the layer was put at the interface by hand. The potentials have no explicit long-range electrostatics. PET-MAD's energies favour large dipoles more than r²SCAN's do, so it probably exaggerates differences between layers. The slab's free faces can set its gap. The melt's height is fixed by an assumed volume for each oxide, which the added thickness mostly repeats.", "note": "This is one small glass. Its step scatters from glass to glass by 0.6 to 1.2 V, depending on the layer, so only the mean of many is a prediction. A state's shares are as the DFT code divides it among the atoms, and another division would give other shares.", "zero_of_the_shifts": "The blank only adds HfO₂ to HfO₂, which should shift nothing, yet its vacuum step lies 0.41 ± 0.05 V from that of the stack with no layer, for an unknown cause. So the zero of these shifts is unsure by about that much, and those from the blank were mostly more negative than the measured ones.", "threshold_shift_of_all_cells_V": {"mean": -0.994, "standard_error": 0.062, "cells": 125, "mean_from_the_stack_with_no_layer": -0.578}, "r2SCAN": {"vacuum_step_hafnia_less_silica_eV": -0.552, "slab_gap_eV": 2.996, "highest_filled_state_shares": {"O": 0.95, "Si": 0.0, "Hf": 0.04, "Po": 0.0}, "lowest_empty_state_shares": {"O": 0.46, "Si": 0.02, "Hf": 0.02, "Po": 0.5}, "threshold_shift_V": -0.516, "largest_force_left_eV_per_angstrom": 0.098, "dopants": {"Po": {"effective_coordination_number": 4.0, "oxygen_bond_angstrom": 2.11, "share_of_its_oxygens_on_Si": 0.42, "share_of_its_oxygens_on_Hf": 0.5}}, "Si_O_Si_bridges": 37, "oxygens_on_one_Si": 23, "O_O_bonds": 0}, "structure_from_the_learned_potentials": {"cell_angstrom": [10.5, 10.5, 31.0], "elements": "O O Si O Si O Si O O O O Si O Si O O Si O O O O O O Si O O O O Si O O O Si Si Si O O Si O O Si O Si O O Si Si O O Si O Si Si O Si Si O O O O O O O O O O O Si O O Si Si Hf O O Hf O Hf Hf O O O O O O Hf O Hf O O O O O Hf Hf O Hf Hf O O Hf Hf O O Hf Hf Hf O O Hf O Hf O O O O O O Hf Hf O O O Hf O Hf O O O O O O O O O O O O Hf O O O Hf Hf O O Po Po O O Po O Po Po O Po O O O Po O O O O Po Po O O Po O Po O O O Po O O O O O", "tags": "111000110001001010101111110011110111101001001100010100001011100110110101222222112212222211212222122111211211212111222212121211211121111121121121111111111111111111111111111111111111", "positions_angstrom": [[7.601, 2.907, 10.197], [1.303, 7.303, 9.67], [5.448, 0.697, 12.547], [10.055, 2.446, 8.9], [4.059, 4.326, 5.95], [10.076, 6.903, 7.742], [6.142, 6.816, 19.168], [0.188, 9.776, 16.415], [9.13, 8.247, 5.863], [6.52, 6.773, 7.705], [8.006, 0.011, 5.795], [4.519, 9.189, 10.709], [5.602, 4.932, 5.884], [1.937, 6.441, 5.642], [8.714, 1.102, 15.315], [5.473, 0.71, 6.533], [2.513, 6.767, 10.626], [7.048, 4.171, 7.937], [3.317, 8.133, 10.964], [9.766, 10.467, 7.648], [8.818, 0.549, 10.167], [5.604, 8.35, 9.848], [4.052, 0.076, 9.949], [3.337, 1.419, 9.405], [7.703, 9.252, 13.7], [9.077, 5.118, 9.68], [3.003, 5.303, 5.104], [2.064, 6.485, 7.268], [9.95, 8.386, 16.105], [3.438, 10.494, 16.642], [1.822, 1.479, 10.01], [6.422, 0.88, 11.265], [3.913, 1.186, 6.377], [8.348, 6.348, 10.552], [7.618, 4.328, 9.491], [3.962, 2.946, 9.6], [4.18, 1.763, 12.55], [9.46, 9.825, 6.158], [6.886, 5.508, 10.414], [7.665, 1.368, 7.99], [1.809, 9.397, 5.9], [10.302, 7.076, 16.948], [6.841, 5.403, 6.882], [6.835, 9.361, 7.909], [9.026, 6.734, 11.947], [0.788, 2.773, 9.881], [6.793, 7.977, 8.764], [0.389, 10.054, 5.374], [3.007, 0.001, 5.667], [7.861, 1.568, 11.051], [3.948, 2.685, 5.658], [3.185, 4.288, 8.998], [1.074, 7.456, 8.103], [0.328, 6.162, 5.337], [9.141, 1.09, 8.664], [9.542, 6.713, 6.215], [8.588, 1.766, 12.445], [3.537, 4.511, 7.431], [3.446, 5.643, 9.875], [8.119, 7.705, 9.649], [1.597, 3.989, 9.192], [3.166, 1.264, 7.822], [1.465, 8.93, 7.462], [0.281, 2.936, 11.391], [2.254, 0.976, 14.819], [2.218, 7.992, 5.138], [6.566, 7.6, 20.532], [5.269, 6.904, 15.18], [8.254, 5.712, 6.102], [6.303, 2.383, 19.327], [6.946, 0.243, 7.039], [3.293, 1.595, 16.11], [9.844, 8.835, 25.458], [2.84, 2.337, 23.89], [8.089, 4.741, 25.885], [8.093, 0.927, 24.37], [9.838, 2.34, 23.887], [4.591, 0.927, 24.373], [6.344, 1.933, 21.444], [4.14, 2.746, 15.22], [2.841, 7.585, 23.873], [1.092, 9.979, 25.89], [8.142, 1.054, 22.317], [8.095, 9.984, 25.891], [9.842, 5.058, 24.07], [6.343, 8.836, 25.462], [6.341, 10.312, 24.081], [1.094, 6.173, 24.353], [6.49, 10.43, 20.601], [2.487, 7.906, 16.032], [4.589, 9.983, 25.896], [1.112, 1.065, 22.247], [9.847, 7.586, 23.87], [2.843, 3.591, 25.471], [6.342, 3.594, 25.466], [8.09, 2.298, 25.842], [6.175, 8.885, 21.949], [9.84, 3.592, 25.469], [9.844, 10.312, 24.075], [0.19, 10.406, 13.579], [1.41, 3.147, 18.7], [9.561, 6.002, 18.499], [4.594, 2.296, 25.846], [2.59, 8.908, 18.671], [0.234, 1.177, 15.895], [1.092, 0.926, 24.369], [9.816, 7.302, 21.588], [1.069, 6.383, 22.305], [1.092, 7.537, 25.829], [2.927, 1.935, 21.642], [1.092, 4.735, 25.887], [8.607, 2.362, 18.833], [2.777, 1.204, 19.715], [8.482, 4.205, 18.07], [6.342, 5.059, 24.065], [8.095, 7.543, 25.824], [6.337, 2.338, 23.886], [2.844, 5.056, 24.073], [2.613, 7.738, 21.745], [8.093, 6.176, 24.351], [8.345, 8.597, 16.387], [4.594, 4.74, 25.887], [7.776, 0.605, 17.904], [2.842, 8.834, 25.461], [0.745, 4.847, 18.165], [9.909, 10.46, 21.792], [1.088, 2.292, 25.843], [0.318, 2.57, 14.092], [7.455, 6.608, 18.257], [4.507, 1.856, 17.394], [6.344, 7.588, 23.872], [4.259, 8.883, 21.693], [10.269, 2.807, 20.009], [4.189, 6.2, 22.23], [6.918, 3.509, 15.812], [2.321, 3.496, 12.794], [4.596, 7.542, 25.824], [8.414, 5.934, 22.285], [3.767, 4.92, 20.756], [2.842, 10.31, 24.077], [3.44, 4.028, 18.709], [8.504, 8.929, 21.857], [4.593, 6.174, 24.352], [7.837, 2.492, 14.113], [1.974, 2.236, 16.867], [9.969, 5.526, 20.399], [5.339, 3.643, 17.952], [7.026, 9.981, 15.555], [9.593, 7.81, 19.578], [10.137, 7.886, 14.496], [7.96, 5.224, 15.829], [5.544, 8.477, 15.398], [0.517, 4.553, 13.066], [9.444, 8.893, 12.824], [4.725, 6.113, 16.492], [3.11, 7.036, 17.845], [2.132, 3.629, 20.889], [5.439, 5.403, 19.573], [2.716, 6.597, 20.105], [4.007, 10.395, 18.622], [4.19, 6.681, 13.942], [0.777, 8.892, 21.662], [4.667, 0.942, 22.273], [6.578, 6.118, 14.594], [8.018, 9.498, 19.161], [1.578, 1.412, 12.876], [6.233, 0.912, 13.959], [4.852, 9.701, 12.236], [4.46, 3.702, 13.454], [4.997, 7.816, 18.495], [9.597, 4.006, 21.697], [6.379, 3.338, 12.987], [9.367, 0.34, 19.895], [8.933, 4.28, 14.304], [2.277, 7.407, 14.098], [1.876, 6.225, 12.006], [7.895, 3.292, 20.858], [4.688, 3.228, 21.424], [10.208, 2.084, 17.607], [1.521, 5.582, 14.606]]}, "structure_after_r2SCAN": {"cell_angstrom": [10.5, 10.5, 31.0], "elements": "O O Si O Si O Si O O O O Si O Si O O Si O O O O O O Si O O O O Si O O O Si Si Si O O Si O O Si O Si O O Si Si O O Si O Si Si O Si Si O O O O O O O O O O O Si O O Si Si Hf O O Hf O Hf Hf O O O O O O Hf O Hf O O O O O Hf Hf O Hf Hf O O Hf Hf O O Hf Hf Hf O O Hf O Hf O O O O O O Hf Hf O O O Hf O Hf O O O O O O O O O O O O Hf O O O Hf Hf O O Po Po O O Po O Po Po O Po O O O Po O O O O Po Po O O Po O Po O O O Po O O O O O", "tags": "111000110001001010101111110011110111101001001100010100001011100110110101222222112212222211212222122111211211212111222212121211211121111121121121111111111111111111111111111111111111", "positions_angstrom": [[7.616, 2.88, 10.209], [1.303, 7.302, 9.672], [5.517, 0.622, 12.568], [10.055, 2.446, 8.9], [4.059, 4.326, 5.95], [10.076, 6.903, 7.742], [6.236, 6.569, 19.119], [0.296, 9.568, 16.332], [9.13, 8.247, 5.863], [6.52, 6.773, 7.705], [8.006, 0.011, 5.795], [4.506, 9.15, 10.714], [5.602, 4.932, 5.884], [1.937, 6.441, 5.642], [8.806, 0.9, 15.265], [5.473, 0.71, 6.533], [2.496, 6.73, 10.631], [7.048, 4.171, 7.937], [3.311, 8.089, 11.001], [9.766, 10.467, 7.648], [8.841, 0.522, 10.153], [5.58, 8.328, 9.829], [4.018, 0.05, 9.975], [3.325, 1.402, 9.409], [7.785, 9.089, 13.696], [9.068, 5.098, 9.634], [3.003, 5.303, 5.104], [2.064, 6.485, 7.268], [10.031, 8.182, 16.044], [3.461, 10.279, 16.616], [1.81, 1.477, 10.013], [6.474, 0.826, 11.276], [3.913, 1.186, 6.377], [8.346, 6.307, 10.535], [7.617, 4.298, 9.488], [3.956, 2.929, 9.609], [4.256, 1.695, 12.573], [9.46, 9.825, 6.158], [6.89, 5.463, 10.428], [7.665, 1.368, 7.99], [1.809, 9.397, 5.9], [10.352, 6.841, 16.854], [6.841, 5.403, 6.882], [6.835, 9.361, 7.909], [9.05, 6.658, 11.926], [0.788, 2.783, 9.881], [6.793, 7.977, 8.764], [0.389, 10.054, 5.374], [3.007, 0.001, 5.667], [7.9, 1.536, 11.054], [3.948, 2.685, 5.658], [3.188, 4.274, 8.994], [1.074, 7.456, 8.103], [0.328, 6.162, 5.337], [9.141, 1.09, 8.664], [9.542, 6.713, 6.215], [8.671, 1.701, 12.43], [3.537, 4.511, 7.431], [3.441, 5.629, 9.867], [8.102, 7.69, 9.672], [1.602, 3.974, 9.155], [3.166, 1.264, 7.822], [1.465, 8.93, 7.462], [0.31, 3.017, 11.384], [2.378, 0.822, 14.762], [2.218, 7.992, 5.138], [6.684, 7.364, 20.468], [5.334, 6.725, 15.23], [8.254, 5.712, 6.102], [6.437, 2.167, 19.273], [6.946, 0.243, 7.039], [3.394, 1.4, 16.11], [9.95, 8.574, 25.396], [2.946, 2.077, 23.827], [8.195, 4.481, 25.822], [8.198, 0.667, 24.307], [9.944, 2.079, 23.824], [4.697, 0.667, 24.31], [6.461, 1.681, 21.413], [4.212, 2.617, 15.252], [2.946, 7.325, 23.81], [1.198, 9.719, 25.828], [8.249, 0.788, 22.255], [8.201, 9.723, 25.828], [9.948, 4.798, 24.008], [6.448, 8.576, 25.4], [6.446, 10.052, 24.018], [1.199, 5.913, 24.29], [6.594, 10.167, 20.551], [2.617, 7.744, 16.069], [4.694, 9.723, 25.833], [1.216, 0.813, 22.174], [9.953, 7.325, 23.808], [2.948, 3.33, 25.408], [6.447, 3.334, 25.403], [8.195, 2.037, 25.779], [6.281, 8.611, 21.924], [9.946, 3.332, 25.406], [9.949, 10.052, 24.012], [0.343, 10.221, 13.45], [1.522, 2.932, 18.692], [9.694, 5.767, 18.469], [4.699, 2.035, 25.784], [2.642, 8.644, 18.72], [0.325, 0.985, 15.861], [1.198, 0.666, 24.306], [9.916, 7.04, 21.534], [1.176, 6.11, 22.234], [1.198, 7.277, 25.766], [3.03, 1.687, 21.621], [1.198, 4.475, 25.824], [8.7, 2.135, 18.804], [2.857, 0.963, 19.66], [8.608, 3.998, 18.031], [6.448, 4.799, 24.002], [8.2, 7.283, 25.761], [6.443, 2.078, 23.823], [2.949, 4.796, 24.01], [2.71, 7.491, 21.699], [8.198, 5.916, 24.288], [8.443, 8.432, 16.347], [4.699, 4.48, 25.824], [7.828, 0.332, 17.848], [2.947, 8.574, 25.398], [0.901, 4.655, 18.132], [10.021, 10.218, 21.736], [1.193, 2.032, 25.78], [0.389, 2.43, 14.126], [7.536, 6.37, 18.179], [4.633, 1.603, 17.357], [6.45, 7.328, 23.809], [4.374, 8.612, 21.621], [10.377, 2.58, 19.956], [4.303, 5.946, 22.174], [7.008, 3.313, 15.861], [2.388, 3.43, 12.842], [4.701, 7.282, 25.761], [8.521, 5.666, 22.224], [3.895, 4.661, 20.73], [2.948, 10.05, 24.014], [3.544, 3.784, 18.679], [8.604, 8.68, 21.768], [4.698, 5.914, 24.289], [7.928, 2.369, 14.129], [2.064, 2.023, 16.86], [10.072, 5.264, 20.354], [5.433, 3.39, 17.921], [7.142, 9.83, 15.576], [9.669, 7.571, 19.52], [10.229, 7.724, 14.419], [8.008, 5.058, 15.857], [5.686, 8.266, 15.544], [0.611, 4.479, 13.085], [9.496, 8.755, 12.779], [4.754, 5.839, 16.47], [3.173, 6.774, 17.878], [2.238, 3.376, 20.856], [5.544, 5.154, 19.526], [2.833, 6.326, 20.054], [4.018, 10.128, 18.581], [4.278, 6.596, 13.951], [0.879, 8.63, 21.601], [4.765, 0.682, 22.199], [6.622, 5.902, 14.628], [8.1, 9.264, 19.178], [1.648, 1.334, 12.899], [6.315, 0.781, 13.972], [4.894, 9.642, 12.231], [4.534, 3.582, 13.523], [5.072, 7.552, 18.465], [9.729, 3.762, 21.671], [6.454, 3.237, 13.057], [9.454, 0.123, 19.842], [9.009, 4.156, 14.317], [2.379, 7.303, 14.161], [1.84, 6.154, 11.986], [8.022, 3.039, 20.863], [4.804, 2.973, 21.372], [10.262, 1.862, 17.546], [1.657, 5.473, 14.619]]}, "run_times": ["melt and quench of 2 cells with the learned potential PET-MAD, 64 runs (180 atoms): 2,282 to 5,614 s each on 4 vCPUs (AMD EPYC, Intel Xeon).", "r²SCAN relaxation, 125 runs (180 atoms): 620 to 2,383 s each on 16 vCPUs (AMD EPYC, Intel Xeon).", "HSE06 single point, 4 runs (180 atoms): 995 to 1,113 s each on 16 vCPUs (AMD EPYC)."]}